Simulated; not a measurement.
{"formula": "KLa2NbO6", "space_group": "C2/m", "property": "electric field gradients and quadrupole couplings", "method": {"name": "r²SCAN", "program": "dft", "known_error": "In our tests on 74 crystals, 83 quadrupole couplings of various elements lay typically 10% from the measured ones, and within 25% four times in five, though small ones can be far off."}, "notes": ["The gradients are for atoms at rest. Vzz is the tensor's principal value of largest size. A coupling is the size of eQVzz/h, for the isotope's tabulated quadrupole moment Q (Stone, IAEA, INDC(NDS)-0833, 2021). A site's number counts its element's sites in the structure's order.", "The remaining notes are on the crystal's structure and ground state.", "In a wide-gap oxide of Ti, V, Nb, Ta, Mo or W, the gap in r²SCAN is typically 0 to 15% below the measured edge of absorption, by our tests."], "caution": "Some of these results are doubtful; see the notes after them.", "values": {"sites": {"K": {"Vzz_1e21_V_per_m2": 2.05, "asymmetry": 0.58, "isotope": "39K", "quadrupole_coupling_size_MHz": 2.99, "highest_NQR_line_MHz": 1.58}, "La1": {"Vzz_1e21_V_per_m2": 3.56, "asymmetry": 0.13, "isotope": "139La", "quadrupole_coupling_size_MHz": 17.7, "highest_NQR_line_MHz": 3.79}, "La2": {"Vzz_1e21_V_per_m2": 6.35, "asymmetry": 0.4, "isotope": "139La", "quadrupole_coupling_size_MHz": 31.7, "highest_NQR_line_MHz": 6.67}, "Nb": {"Vzz_1e21_V_per_m2": 8.94, "asymmetry": 0.04, "Vzz_axis": "towards a neighbouring O", "isotope": "93Nb", "quadrupole_coupling_size_MHz": 69.1, "highest_NQR_line_MHz": 11.5}, "O1": {"Vzz_1e21_V_per_m2": 0.51, "asymmetry": 0.39, "isotope": "17O", "quadrupole_coupling_size_MHz": 0.315, "highest_NQR_line_MHz": 0.092}, "O2": {"Vzz_1e21_V_per_m2": -1.09, "asymmetry": 0.67, "isotope": "17O", "quadrupole_coupling_size_MHz": 0.674, "highest_NQR_line_MHz": 0.188}, "O3": {"Vzz_1e21_V_per_m2": 2.44, "asymmetry": 0.5, "isotope": "17O", "quadrupole_coupling_size_MHz": 1.51, "highest_NQR_line_MHz": 0.434}, "O4": {"Vzz_1e21_V_per_m2": -2.25, "asymmetry": 0.86, "isotope": "17O", "quadrupole_coupling_size_MHz": 1.39, "highest_NQR_line_MHz": 0.377}}}, "structure": {"cell": {"a": 12.763, "b": 5.788, "c": 8.9, "beta": 106.1}, "sites": [["K", "4i", 0.1149, 0, 0.4818], ["La", "4i", 0.1299, 0, 0.9279], ["La", "4i", 0.4105, 0, 0.7931], ["Nb", "4i", 0.3411, 0, 0.2973], ["O", "4g", 0, 0.2524, 0], ["O", "4i", 0.3224, 0, 0.4942], ["O", "8j", 0.0489, 0.2702, 0.7058], ["O", "8j", 0.2375, 0.2307, 0.1691]], "relaxed_in": "r²SCAN", "starting_structure": "a calculated one from the Materials Project"}, "ground_state": {"method": "r²SCAN", "program": "dft", "energy_above_hull_meV_per_atom": 0, "magnetic_order": "none"}, "notes_on_the_results": {"notes": ["By Löwdin's projections, Nb's d orbitals hold 3.16 electrons, and dxy + dx²−y² − (dxz + dyz)/2 − dz² is −0.11, with z along the axis of Vzz. These counts move charge from anions to cations, so they compare only between sites with like neighbours, and to about 0.03 electron. A positive imbalance makes Vzz more positive, but uneven p orbitals, which aren't counted, often outweigh it.", "Where the asymmetry is near 1, Vzz's sign and axis say little."]}, "run_times": {"this_property": ["r²SCAN single point with electric field gradients (20 atoms, 162 k-points): 12 s on 16 vCPUs (AMD EPYC).", "r²SCAN single point (20 atoms, 162 k-points): 18 s on 16 vCPUs (AMD EPYC).", "Together these used 8.0 vCPU-minutes."]}}